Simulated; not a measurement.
{"formula": "Cd2P3Cl", "space_group": "C2/c", "property": "electric field gradients and quadrupole couplings", "method": {"name": "r²SCAN", "program": "dft", "known_error": "In our tests on 74 crystals, 83 quadrupole couplings of various elements lay typically 10% from the measured ones, and within 25% four times in five, though small ones can be far off."}, "notes": ["The gradients are for atoms at rest. Vzz is the tensor's principal value of largest size. A coupling is the size of eQVzz/h, for the isotope's tabulated quadrupole moment Q (Stone, IAEA, INDC(NDS)-0833, 2021). A site's number counts its element's sites in the structure's order.", "The remaining notes are on the crystal's structure and ground state.", "The gap in r²SCAN is typically 20 to 30% too narrow, by our tests."], "caution": "Some of these results are doubtful; see the notes after them.", "values": {"sites": {"Cd": {"Vzz_1e21_V_per_m2": -15.7, "asymmetry": 0.83}, "P1": {"Vzz_1e21_V_per_m2": -7.51, "asymmetry": 0.93}, "P2": {"Vzz_1e21_V_per_m2": -8.26, "asymmetry": 0.73}, "Cl": {"Vzz_1e21_V_per_m2": -6.56, "asymmetry": 0.01, "Vzz_axis": "along c", "isotope": "35Cl", "quadrupole_coupling_size_MHz": 13.0, "highest_NQR_line_MHz": 6.48}}}, "structure": {"cell": {"a": 8.027, "b": 9.055, "c": 7.6, "beta": 100.58}, "sites": [["Cd", "8f", 0.2433, 0.1514, 0.2868], ["P", "4e", 0, 0.8038, 0.25], ["P", "8f", 0.1159, 0.0463, 0.9653], ["Cl", "4e", 0, 0.3636, 0.25]], "relaxed_in": "r²SCAN", "starting_structure": "a calculated one from the Materials Project"}, "ground_state": {"method": "r²SCAN", "program": "dft", "energy_above_hull_meV_per_atom": 2, "magnetic_order": "none"}, "notes_on_the_results": {"notes": ["By Löwdin's projections, Cl's p orbital along the axis of Vzz holds 1.96 electrons, and the two across it 1.89 each on average. These counts move charge from anions to cations, so they compare only between sites with like neighbours, and to about 0.03 electron. In our tests an imbalance of under 0.2 electron followed the gradient poorly.", "Where the asymmetry is near 1, Vzz's sign and axis say little."]}, "run_times": {"this_property": ["r²SCAN single point with electric field gradients (12 atoms, 144 k-points): 15 s on 4 vCPUs (AMD EPYC).", "r²SCAN single point (12 atoms, 144 k-points): 23 s on 4 vCPUs (AMD EPYC).", "Together these used 2.5 vCPU-minutes."]}}